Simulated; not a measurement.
{"formula": "CaMgPd2", "space_group": "P4/mmm", "property": "electric field gradients and quadrupole couplings", "method": {"name": "r²SCAN", "program": "our DFT code", "known_error": "In our tests on 74 crystals, 83 quadrupole couplings of various elements lay typically 10% from the measured ones, and within 25% four times in five, though small ones can be far off."}, "notes": ["The gradients are for atoms at rest. Vzz is the tensor's principal value of largest size. A coupling is the size of eQVzz/h, for the isotope's tabulated quadrupole moment Q (Stone, IAEA, INDC(NDS)-0833, 2021).", "The gradient at Pd is what is left of large parts that cancel. In our repeats of gradients over 0.3 × 10²¹ V/m² that passed our other checks, our DFT code's and VASP's sizes differed by over a quarter at 3 of 36 sites of Pd and 12 of 55 of Pt."], "caution": "Some of these results are doubtful; see the notes after them.", "structure": {"cell": {"a": 4.699, "c": 3.346}, "sites": [["Ca", "1a", 0, 0, 0], ["Mg", "1c", 0.5, 0.5, 0], ["Pd", "2e", 0, 0.5, 0.5]], "relaxed_in": "r²SCAN", "starting_structure": "a calculated one from the Alexandria database"}, "values": {"sites": {"Ca": {"Vzz_1e21_V_per_m2": 1.85, "asymmetry": 0.0, "isotope": "43Ca", "quadrupole_coupling_size_MHz": 1.82, "highest_NQR_line_MHz": 0.391}, "Mg": {"Vzz_1e21_V_per_m2": -0.13, "asymmetry": 0.0, "Vzz_axis": "along c", "isotope": "25Mg", "quadrupole_coupling_size_MHz": 0.623, "highest_NQR_line_MHz": 0.187}, "Pd": {"Vzz_1e21_V_per_m2": 6.66, "asymmetry": 0.72, "isotope": "105Pd", "quadrupole_coupling_size_MHz": 106, "highest_NQR_line_MHz": 29.5}}}, "ground_state": {"method": "r²SCAN", "program": "our DFT code", "energy_above_hull_meV_per_atom": 65, "magnetic_order": "none"}, "notes_on_the_results": {"notes": ["At Mg, a coarser mesh of k-points changes the gradient by 8%.", "At Ca and Pd, a coarser mesh of k-points may change the gradient by up to a quarter, or by 0.04 × 10²¹ V/m² where it is small."]}, "run_times": {"this_property": ["Our DFT code, r²SCAN single point with electric field gradients (4 atoms, 13,294 k-points): 14 s on 16 vCPUs (AMD EPYC).", "Our DFT code, r²SCAN single point with electric field gradients (4 atoms, 5,400 k-points): 29 s on 4 vCPUs (Intel Xeon).", "Together these used 5.7 vCPU-minutes."]}}